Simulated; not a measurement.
{"formula": "BaSiF6", "space_group": "R-3m", "property": "band gap", "method": {"name": "HSE06, without phonons or spin–orbit coupling, but for the values that name the coupling", "program": "dft"}, "notes": ["Coordinates of k are in the reciprocal axes of the conventional cell.", "The remaining notes are on the crystal's structure and ground state.", "A crystal with this formula and space group has been made, but this one began from another, predicted structure, and needn't have the same arrangement of atoms."], "values": {"band_gap_eV": 9.85, "gap_type": "indirect", "valence_top_at": "zone-boundary point k = (0, 0, 1.5)", "conduction_bottom_at": "Γ", "least_direct_gap_eV": 10.07, "least_direct_gap_at": "Γ", "band_gap_with_spin_orbit_eV": 9.84}, "structure": {"cell": {"a": 5.127, "c": 14.039}, "sites": [["Ba", "3a", 0, 0, 0], ["Si", "3b", 0, 0, 0.5], ["F", "18h", 0.1548, 0.8452, 0.4301]], "relaxed_in": "r²SCAN", "starting_structure": "a calculated one from the Alexandria database"}, "ground_state": {"method": "r²SCAN", "program": "dft", "energy_above_hull_meV_per_atom": 40, "band_gap_eV": 8.44, "magnetic_order": "none"}, "notes_on_the_results": {"notes": ["The gap with spin–orbit coupling is HSE06's, less the 0.01 eV that the coupling takes from the gap in r²SCAN on this structure.", "The remaining notes are on the crystal's structure and ground state.", "The crystal lies 40 meV per atom above another structure of this formula, a measured one (COD 1530106) in space group R-3m too but with its atoms arranged differently."], "on_the_method": {"known_error": "In our tests on 19 halides to which it gave over 6 eV, HSE06 was 2 eV narrower than the measured gap on average."}}, "run_times": {"this_property": ["HSE06 single point with band energies (8 atoms, 4×4×4 k-mesh, bands at 2 k-points): 10 s on 16 vCPUs (AMD EPYC).", "r²SCAN+SOC single point with band energies (8 atoms, 108 k-points, with a search for the band edges over many further k-points): 6 s on 16 vCPUs (AMD EPYC).", "Together these used 4.3 vCPU-minutes.", "Of these, the runs added for a study of the band edges with spin–orbit coupling (methods run: r²SCAN+SOC) used 96 vCPU-seconds.", "A calculation may also rest on runs that weren't added for it."]}}